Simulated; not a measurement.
{"formula": "TlCr3V2S8", "space_group": "Cm", "property": "band gap", "method": {"name": "HSE06, without phonons or spin–orbit coupling, but for the values that name the coupling", "program": "dft", "known_error": "In our tests on 44 magnetic insulators of 3d metals, HSE06 missed the measured gap, mostly an edge of absorption, by 0.7 eV on average, and was usually too wide."}, "notes": ["Whether the gap is direct is judged in the zone of the magnetic cell, which is twice as large as the crystal's primitive cell and folds its bands.", "HSE06 can open a false gap in a magnetic chalcogenide, pnictide or intermetallic compound of V, Cr, Fe, Co or Ni that is really a metal, or make a real gap far too wide: in one of our tests three times the measured one.", "That is with the moments along c, and is only an estimate, since a magnet's band edges may be other states in the two methods.", "The remaining notes are on the crystal's structure and ground state.", "r²SCAN can choose the wrong magnetic order, or give one to a crystal that really has none."], "caution": "Some of these results are doubtful; see the notes after them.", "values": {"band_gap_eV": 1.66, "gap_type": "indirect", "least_direct_gap_eV": 1.79, "band_gap_with_spin_orbit_eV": 1.65}, "structure": {"cell": {"a": 17.643, "b": 3.491, "c": 8.683, "beta": 104.26}, "sites": [["Tl", "2a", 0, 0, 0], ["Cr", "2a", 0.1467, 0, 0.4681], ["Cr", "2a", 0.1925, 0, 0.8179], ["Cr", "2a", 0.7816, 0, 0.1534], ["V", "2a", 0.4809, 0, 0.4911], ["V", "2a", 0.8386, 0, 0.508], ["S", "2a", 0.0618, 0, 0.6405], ["S", "2a", 0.251, 0, 0.3319], ["S", "2a", 0.3162, 0, -0.0008], ["S", "2a", 0.4032, 0, 0.6739], ["S", "2a", 0.5747, 0, 0.3188], ["S", "2a", 0.6577, 0, 0.9722], ["S", "2a", 0.7277, 0, 0.6412], ["S", "2a", 0.914, 0, 0.3222]], "relaxed_in": "r²SCAN", "starting_structure": "a calculated one from the Materials Project"}, "ground_state": {"method": "r²SCAN", "program": "dft", "energy_above_hull_meV_per_atom": 0, "band_gap_eV": 0.59, "band_gap_with_spin_orbit_eV": 0.59, "magnetic_order": "antiferromagnetic"}, "notes_on_the_results": {"notes": ["HSE06's state is the lower of two that were found with the d or f orbitals filled differently, by 4 meV per atom.", "The gap with spin–orbit coupling is HSE06's, less the 0.01 eV that the coupling takes from the gap in r²SCAN on this structure."]}, "run_times": {"this_property": ["HSE06 single point with band energies, 2 runs (28 atoms, 12 k-points, bands at 5 k-points, spin-polarised): 63 to 72 s each on 16 vCPUs (AMD EPYC 9R45).", "PBEsol+U single point, 4 runs (28 atoms, 12 k-points, spin-polarised): 21 s to 3.7 min each on 16 vCPUs, summing to 7.0 min.", "PBEsol+U single point, 4 runs (28 atoms, 12 k-points, spin-polarised): 91 s to 4.2 min each on 4 vCPUs (Intel Xeon), summing to 10 min.", "PBEsol+U search for the lowest filling of the orbitals (28 atoms, 12 k-points, spin-polarised, light settings): 22 min on 4 vCPUs (Intel Xeon 6975P-C).", "PBEsol+U single point (28 atoms, 12 k-points, spin-polarised): 44 s on 4 vCPUs (Intel Xeon Platinum 8488C).", "Together these used 4.7 vCPU-hours."]}}